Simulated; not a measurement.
{"formula": "Sr2SeS", "space_group": "R-3m", "property": "Seebeck coefficient against doping and temperature", "of": {"carriers": "holes"}, "method": {"name": "Boltzmann equation at a constant relaxation time, on r²SCAN's bands with spin–orbit coupling and without rVV10", "program": "The DFT code and BoltzTraP2 26.3.1", "known_error": "In our only tests with gaps over 1 eV in r²SCAN, on three oxides and TiCoSb, whose gaps reach 2.2 eV, it fell short of all 14 measured coefficients, typically by a third."}, "notes": ["BoltzTraP2 interpolated the bands from 220 k-points that symmetry leaves distinct, and misses further points near the edges by about 1 meV.", "Each mass is that of one parabolic band with as many holes and the same conductivity or Seebeck coefficient.", "The values without an axis are for grains of all orientations side by side.", "While one sign of carrier conducts, the coefficient depends on how the relaxation time changes with energy, and not on its length. The second set of values has scattering in proportion to the density of states, which in doped crystals missed measurements by more, nearly always falling short, and sometimes had the wrong sign.", "Doping only moves the Fermi level in the static crystal's bands, which is crude at 10²¹ per cm³. Phonon drag and polarons are left out, and whether the crystal can be so doped or so heated isn't calculated.", "The remaining notes are on the crystal's structure and ground state.", "The gap in r²SCAN+rVV10 is typically 20 to 30% too narrow, by our tests."], "caution": "Some of these results are doubtful; see the notes after them.", "values": {"net_doping_per_cm3": [1e+18, 1e+19, 1e+20, 1e+21], "seebeck_coefficient_microvolt_per_K": {"300 K": [483, 293, 140, 47], "600 K": [610, 414, 230, 95], "900 K": [685, 487, 295, 139]}, "seebeck_coefficient_with_scattering_by_density_of_states_microvolt_per_K": {"300 K": [384, 197, 72, 9], "600 K": [510, 315, 142, 27], "900 K": [583, 386, 198, 52]}, "seebeck_coefficient_by_axis_microvolt_per_K": {"a": {"300 K": [477, 287, 138, 48], "600 K": [609, 412, 230, 99], "900 K": [687, 490, 299, 145]}, "c": {"300 K": [501, 310, 147, 44], "600 K": [615, 418, 230, 85], "900 K": [678, 480, 287, 122]}}, "conductivity_over_relaxation_time_1e18_per_ohm_m_s": {"300 K": [0.033, 0.32, 2.9, 22], "600 K": [0.028, 0.28, 2.7, 21], "900 K": [0.024, 0.24, 2.3, 19]}, "conductivity_over_relaxation_time_by_axis_1e18_per_ohm_m_s": {"a": {"300 K": [0.037, 0.36, 3.1, 24], "600 K": [0.03, 0.3, 2.8, 23], "900 K": [0.026, 0.26, 2.5, 21]}, "c": {"300 K": [0.025, 0.25, 2.5, 19], "600 K": [0.023, 0.23, 2.3, 18], "900 K": [0.02, 0.2, 1.9, 15]}}, "fermi_level_below_the_valence_band_top_eV": {"300 K": [-0.07, -0.01, 0.07, 0.26], "600 K": [-0.22, -0.1, 0.03, 0.24], "900 K": [-0.4, -0.22, -0.03, 0.21]}, "conductivity_mass_in_electron_masses": {"300 K": [0.85, 0.87, 0.96, 1.3], "600 K": [1.0, 1.0, 1.1, 1.3], "900 K": [1.2, 1.2, 1.2, 1.5]}, "seebeck_mass_in_electron_masses": {"300 K": [0.92, 0.96, 1.2, 1.6], "600 K": [1.2, 1.2, 1.3, 1.7], "900 K": [1.5, 1.5, 1.5, 1.8]}, "highest_power_factor_over_relaxation_time_1e10_W_per_m_K2_s": {"300 K": 6.1, "600 K": 19, "900 K": 37}, "doping_at_that_power_factor_per_cm3": {"300 K": 2e+20, "600 K": 1e+21, "900 K": 1e+21}, "seebeck_coefficient_at_that_power_factor_microvolt_per_K": {"300 K": 106, "600 K": 95, "900 K": 139}, "with_a_coefficient_of_at_least_100_microvolt_per_K": {"highest_power_factor_over_relaxation_time_1e10_W_per_m_K2_s": {"600 K": 19}, "doping_at_that_power_factor_per_cm3": {"600 K": 9e+20}, "seebeck_coefficient_at_that_power_factor_microvolt_per_K": {"600 K": 101}}, "gap_of_these_bands_eV": 2.59}, "structure": {"cell": {"a": 4.332, "c": 21.243}, "sites": [["Sr", "6c", 0, 0, 0.2473], ["Se", "3a", 0, 0, 0], ["S", "3b", 0, 0, 0.5]], "relaxed_in": "r²SCAN+rVV10", "starting_structure": "a calculated one from the Materials Project"}, "ground_state": {"method": "r²SCAN+rVV10", "program": "dft", "energy_above_hull_meV_per_atom": 6, "magnetic_order": "none"}, "notes_on_the_results": {"notes": ["The bands have a gap of 2.59 eV, against a gap of 2.69 eV without spin–orbit coupling.", "Within 0.3 eV of their top, the valence bands have maxima at Γ (one valley) and at Γ (one valley, 0.06 eV lower).", "The highest power factor is sought among the dopings of 10¹⁷ to 10²¹ per cm³ that give the coefficient the carriers' own sign, and leave the Fermi level within 0.5 eV of the gap. At 600 and 900 K it is still rising at one of those limits. At 600 K its coefficient is under 100 μV/K in size, so the carriers' own conduction of heat would leave a poor thermoelectric."]}, "run_times": {"this_property": ["r²SCAN single point, 2 runs (4 atoms): 5 s (108 k-points) and 9 s (392 k-points) on 4 vCPUs (AMD EPYC).", "r²SCAN single point with band energies, 2 runs (4 atoms, 108 k-points): 5 s (bands at 8 k-points) and 9 s (bands at 68 k-points) on 4 vCPUs (AMD EPYC).", "r²SCAN+SOC single point with band energies (4 atoms, 108 k-points, bands at 48 k-points): 9 s on 4 vCPUs (AMD EPYC).", "r²SCAN+SOC single point with band energies, 2 runs (4 atoms, 108 k-points): 7 s (bands at 122 k-points) and 10 s (bands at 90 k-points) on 16 vCPUs (AMD EPYC).", "BoltzTraP2, band interpolation and Boltzmann transport (4 atoms, 5 bands, 220 irreducible k-points): 5 s on 4 vCPUs (AMD EPYC).", "BoltzTraP2, band interpolation and search for valleys (4 atoms, 5 bands, 220 irreducible k-points): 3 s on 4 vCPUs (AMD EPYC).", "Together these used 7.5 vCPU-minutes."]}}